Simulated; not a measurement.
{"formula": "SrAgMgF6", "space_group": "P4_2nm", "property": "Bader charges", "method": {"name": "r²SCAN, with Bader's analysis of the density", "program": "our DFT code", "known_error": "In our tests on over 100 crystals, our DFT code's and VASP's mean charges of an element differed by 0.01 e in the median, and by about 0.3 e at most, in perchlorates, where our DFT code's match a calculation with all the electrons."}, "notes": ["Sites are numbered by element in the order of the structure's list, and are given only where an element's atoms differ by 0.05 e or more.", "A Bader charge is not an oxidation state: in a salt it's usually smaller, and in an alloy it also counts how the atoms share the space.", "Our own script averages the atoms' charges, and gives any maximum of the density on a bond between two like atoms of a non-metal or metalloid to those atoms.", "The remaining notes are on the crystal's structure and ground state.", "r²SCAN can choose the wrong magnetic order, or give one to a crystal that really has none."], "caution": "The crystal's structure or ground state is in some doubt; see the notes after the results.", "structure": {"cell": {"a": 5.027, "c": 10.463}, "sites": [["Ag", "2a", 0, 0, 0], ["Sr", "2a", 0, 0, 0.3261], ["Mg", "2a", 0, 0, 0.6641], ["F", "4c", 0.1748, 0.1748, 0.8108], ["F", "4c", 0.204, 0.204, 0.5163], ["F", "4c", 0.2255, 0.2255, 0.154]], "relaxed_in": "r²SCAN", "starting_structure": "a calculated one from the Alexandria database"}, "values": {"mean_charges_e": {"Ag": 1.29, "Sr": 1.73, "Mg": 1.8, "F": -0.8}, "charges_of_unlike_sites_e": {"F1": -0.83, "F2": -0.76, "F3": -0.82}, "mean_basin_volumes_Å3": {"Ag": 15.8, "Sr": 17.0, "Mg": 4.6, "F": 15.8}}, "ground_state": {"method": "r²SCAN", "program": "our DFT code", "energy_above_hull_meV_per_atom": 119, "magnetic_order": "antiferromagnetic"}, "notes_on_the_results": {"notes": ["The remaining notes are on the crystal's structure and ground state.", "Without a U, the gap in r²SCAN of a compound with moments on an open d shell can be several times too narrow."]}, "run_times": {"this_property": ["Our DFT code, r²SCAN single point with Bader charges (36 atoms, 72 k-points, spin-polarised): 99 s on 16 vCPUs (AMD EPYC)."]}}